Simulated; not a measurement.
{"formula": "Ag4P2S7", "space_group": "C2/c", "property": "spin–orbit splittings at the band edges", "method": {"name": "r²SCAN with spin–orbit coupling", "program": "dft", "known_error": "In our tests on 11 semiconductors with no atom heavier than tellurium, r²SCAN's split-off energies were typically 5% under the measured ones (in Carrier and Wei, arXiv:cond-mat/0403409), while its gaps are usually too narrow, and its spin splittings have had only one test against measurement (Sakano et al., arXiv:1205.3005)."}, "notes": ["The bands, and so the gap, were made self-consistent with spin–orbit coupling, with no atom moved.", "The crystal has an inversion, which with time reversal keeps every level twofold, so no band's spins are split.", "Coordinates of k are in the reciprocal axes of the conventional cell.", "The remaining notes are on the crystal's structure and ground state.", "r²SCAN puts Cu's and Ag's filled d levels too high, so such a compound's gap is typically 0.6 to 1.1 eV too narrow, and can close."], "structure": {"cell": {"a": 10.881, "b": 6.547, "c": 16.333, "beta": 106.73}, "sites": [["Ag", "8f", 0.0394, 0.2153, 0.0538], ["Ag", "8f", 0.2421, 0.2084, 0.662], ["P", "8f", 0.1088, 0.1779, 0.8567], ["S", "4e", 0, -0.0024, 0.25], ["S", "8f", 0.0047, 0.3654, 0.5993], ["S", "8f", 0.1731, 0.064, 0.4359], ["S", "8f", 0.2439, 0.1786, 0.1766]], "relaxed_in": "r²SCAN", "starting_structure": "a measured one from the Crystallography Open Database"}, "values": {"r²SCAN_gap_without_the_coupling_eV": 2.19, "r²SCAN_gap_with_the_coupling_eV": 2.18, "valence_top_at": "zone-boundary point k = (1, 0, 0)", "conduction_bottom_at": "near k = (0.81, 0.01, 0.1)", "valence_spin_splitting_meV": 0, "valence_spin_splitting_coefficient_α_eV_Å": 0, "conduction_spin_splitting_meV": 0, "conduction_spin_splitting_coefficient_α_eV_Å": 0}, "ground_state": {"method": "r²SCAN", "program": "dft", "energy_above_hull_meV_per_atom": 0, "magnetic_order": "none"}, "notes_on_the_results": {"notes": ["Without the coupling, neither edge is a threefold level that lies clear of the other bands, so no split-off energy is given."]}, "run_times": {"this_property": ["r²SCAN+SOC single point with band energies (26 atoms, 15 k-points, with a search for the band edges over many further k-points): 32 s on 16 vCPUs (AMD EPYC)."]}}